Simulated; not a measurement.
{"formula": "BiInBr6", "space_group": "C2", "property": "Bader charges", "method": {"name": "r²SCAN+rVV10, with Bader's analysis of the density", "program": "our DFT code", "known_error": "In our tests on over 100 crystals, our DFT code's and VASP's mean charges of an element differed by 0.01 e in the median, and by about 0.3 e at most, in perchlorates, where our DFT code's match a calculation with all the electrons."}, "notes": ["A Bader charge is not an oxidation state: in a salt it's usually smaller, and in an alloy it also counts how the atoms share the space.", "Our own script averages the atoms' charges, and gives any maximum of the density on a bond between two like atoms of a non-metal or metalloid to those atoms.", "The values leave out spin–orbit coupling.", "The remaining notes are on the crystal's structure and ground state.", "Without spin–orbit coupling, the gap in r²SCAN+rVV10 of a compound of Pb, Bi or Po can be far wider than the real one, as it is in PbTe and Bi₂Te₃.", "With spin–orbit coupling a gap in r²SCAN+rVV10 is usually too narrow, so it needn't be nearer the real one than the gap without."], "caution": "The crystal's structure or ground state is in some doubt; see the notes after the results.", "structure": {"cell": {"a": 6.952, "b": 12.061, "c": 6.727, "beta": 109.81}, "sites": [["Bi", "2a", 0, 0, 0], ["In", "2a", 0, 0.3324, 0], ["Br", "4c", 0.2338, 0.332, 0.7533], ["Br", "4c", 0.2371, 0.176, 0.2549], ["Br", "4c", 0.2389, 0.4893, 0.2514]], "relaxed_in": "r²SCAN+rVV10", "starting_structure": "a calculated one from the Open Quantum Materials Database"}, "values": {"mean_charges_e": {"Bi": 1.52, "In": 1.52, "Br": -0.51}, "mean_basin_volumes_Å3": {"Bi": 21.9, "In": 15.1, "Br": 37.7}}, "ground_state": {"method": "r²SCAN+rVV10", "program": "our DFT code", "energy_above_hull_meV_per_atom": 4, "magnetic_order": "none"}, "notes_on_the_results": {"notes": ["The remaining notes are on the crystal's structure and ground state.", "Learned potentials relaxed some other structures of this formula and put them higher, and DFT didn't calculate them, so one may still be lower."]}, "run_times": {"this_property": ["Our DFT code, r²SCAN+rVV10 single point with Bader charges (8 atoms, 135 k-points): 41 s on 4 vCPUs (Intel Xeon)."]}}